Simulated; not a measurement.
{"formula": "Na2PmErTe4", "space_group": "P2/m", "property": "refractive index and optical absorption", "method": {"name": "r²SCAN+rVV10 by independent particles, moved to HSE06's gap, without excitons, local fields, phonons or spin–orbit coupling", "program": "our DFT code", "known_error": "We have no test with 4f electrons held in the core, and in our tests on 54 other crystals with direct gaps over 1.2 eV, it missed the refractive index measured below the gap by 3% on average."}, "notes": ["If p, d or f levels of Te form a band edge, spin–orbit coupling mixes them, which can brighten a weak or forbidden transition, though not one that parity forbids, and can shrink the spread between polarisations. The 4f electrons of Pm and Er are held in the core, so every transition from or to them is missing, and the real crystal can absorb light below these onsets.", "The onsets share the error of HSE06's gap. In our tests on six semiconductors with 4f electrons in the core, HSE06's gap was narrower than the measured one, mostly an edge of absorption, by 0.35 eV on average and by up to 0.6.", "The remaining notes are on the crystal's structure and ground state.", "Pm and Er are calculated as trivalent, with their 4f electrons held in the core, so those moments and levels are left out. Their PAW files are pslibrary's, regenerated with an added f projector that was set by agreement with VASP.", "The gap in r²SCAN+rVV10 is typically 20 to 30% too narrow, by our tests.", "With spin–orbit coupling a gap in r²SCAN+rVV10 is usually too narrow, so it needn't be nearer the real one than the gap without.", "The ground state's values with spin–orbit coupling are our DFT code's without it, plus the changes that VASP finds in r²SCAN, since our DFT code can't add it with our PAW files that hold 4f electrons in the core."], "caution": "Some of these results are doubtful; see the notes after them.", "structure": {"cell": {"a": 7.662, "b": 4.424, "c": 7.855, "beta": 108.96}, "sites": [["Na", "1a", 0, 0, 0], ["Na", "1e", 0.5, 0.5, 0], ["Pm", "1f", 0, 0.5, 0.5], ["Er", "1g", 0.5, 0, 0.5], ["Te", "2m", 0.2537, 0, 0.7393], ["Te", "2n", 0.2622, 0.5, 0.2649]], "relaxed_in": "r²SCAN+rVV10", "starting_structure": "a calculated one from the Alexandria database"}, "values": {"refractive_index_at_long_wavelengths": 2.64, "electronic_permittivity": 6.96, "refractive_index_at_589_nm": 3.0, "refractive_index_at_589_nm_by_polarisation": {"perpendicular to the ab plane": 2.77, "along b": 3.11, "along a": 3.11}, "birefringence_at_long_wavelengths": 0.182, "birefringence_at_589_nm": 0.34, "abbe_number": null, "onset_of_direct_absorption_at_1_per_μm_eV": 2.7, "onset_above_band_gap_eV": 0.97, "onset_of_direct_absorption_at_10_per_μm_eV": 2.84, "direct_absorption_at_589_nm_per_μm": 0.19, "efficiency_of_an_ideal_solar_cell_0.5_μm_thick_by_direct_absorption_percent": 9.6}, "ground_state": {"method": "r²SCAN+rVV10", "program": "our DFT code", "energy_above_hull_meV_per_atom": 4, "magnetic_order_without_4f_moments": "none"}, "notes_on_the_results": {"notes": ["Every transition is moved up by 0.34 eV, which makes the least direct gap 1.73 eV, as in HSE06. That is also its band gap.", "The transition across r²SCAN+rVV10's least direct gap, at Γ, is weak: its Kane energy 2|p|²/m is 0.06 eV, as a mean over polarisations. That is summed over the 2 transitions within about 0.03 eV of the lowest. The first transition at that point whose mean Kane energy is 1 eV or more lies 1.10 eV higher.", "Direct absorption that is under 1 per μm, but can still matter in a thick piece, begins at the least direct gap of 1.73 eV.", "Some polarisation reaches 1 per μm at 2.55 eV, and at 2.81 eV all of them do, a spread of 0.25 eV. The first polarisation lies along b and the last at 8° from c, 90° apart.", "Up to 9 eV, the mean ε₂, smoothed by 0.1 eV, has peaks of 15 at 3.1 eV and 11 at 5.3 eV.", "Light of 589 nm lies above the direct gap, so the index there is the real part of a complex one, which we haven't tested and which can change fast with the wavelength. The mean index rises by 0.4755 from 656 to 486 nm, for an Abbe number of 4.2, which doesn't count, since the crystal absorbs at or near those wavelengths.", "Sunlight (AM1.5G) offers 21.6 mA/cm² above the band gap of 1.73 eV, of which a film 500 nm thick on a mirror, with no reflection at its front, absorbs 7.4. With only the radiative loss of a perfect absorber with that gap, a film's efficiency would be 9.6%.", "Spin–orbit coupling, which is left out, narrows the least direct gap by an estimated 0.30 eV, and may move the onsets by as much. The absorption at 589 nm could then be much stronger. A solar cell's efficiency could be far from this one.", "The remaining notes are on the crystal's structure and ground state.", "The ground state's band edges weren't searched for again with spin–orbit coupling, so its gap with that may be too wide."]}, "run_times": {"this_property": ["Our DFT code, HSE06 single point with band energies (8 atoms, 54 k-points, bands at 3 k-points): 2.8 min on 16 vCPUs (Intel Xeon).", "Our DFT code, r²SCAN+rVV10 single point with independent-particle optics (8 atoms, 72 k-points, 36-point k-mesh for the optics, 107 bands, k·p interpolation between the k-points): 88 s on 4 vCPUs (Intel Xeon).", "Our DFT code, r²SCAN+rVV10 single point with independent-particle optics (8 atoms, 72 k-points, 1 k-point for the optics, 24 empty bands): 49 s on 4 vCPUs (Intel Xeon).", "Together these used 53 vCPU-minutes."]}}